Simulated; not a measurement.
{"formula": "LaAuBi2", "space_group": "P4/nmm", "property": "electron–phonon coupling and superconductivity", "method": {"name": "An attempt at harmonic phonons and their coupling to the electrons by linear response in r²SCAN, without spin–orbit coupling", "program": "dft", "known_error": "In our tests, several metals that have been made had an imaginary phonon in PBEsol, and of the 48 that didn't, three had one in r²SCAN."}, "notes": ["The second relaxation and the linear response have no dispersion forces."], "caution": "The crystal's structure or ground state is in some doubt; see the notes after the results.", "structure": {"origin_choice": 2, "cell": {"a": 4.67, "c": 10.137}, "sites": [["La", "2c", 0.25, 0.25, 0.2373], ["Au", "2a", 0.75, 0.25, 0], ["Bi", "2b", 0.75, 0.25, 0.5], ["Bi", "2c", 0.25, 0.25, 0.8199]], "relaxed_in": "r²SCAN+rVV10", "starting_structure": "a calculated one from the Materials Project"}, "values": {"electron_phonon_coupling_lambda": null, "superconducting_temperature_K": null}, "ground_state": {"method": "r²SCAN+rVV10", "program": "dft", "energy_above_hull_meV_per_atom": 54, "magnetic_order": "none"}, "notes_on_the_results": {"notes": ["No value is given. In r²SCAN it has an imaginary harmonic phonon, of 1.9i meV at q = (0.5, 0.5, 0) in the reciprocal axes of the cell that is given, which is small enough to be an error of the meshes or the functional. Over the two modes of that frequency, Au has 55% of the atoms' mean square displacement and Bi 41%. That displacement is 57% in the plane of a and b and 43% along c. Of the mean square motion between Au and its nearest neighbours (Bi), nearly all is across the bonds. The interpolated phonons have a larger imaginary one, of 2.3i meV, which may be a real instability or the interpolation's fault. There were 2 runs, in which the phonons' mesh, the k-points and the Fermi surface's mesh stood for supercells of the following widths. At 13, 40 and 80 Å, a calculated phonon was imaginary, at 1.8i meV. At 17, 34 and 101 Å, a calculated phonon was imaginary, at 1.9i meV. No larger mesh was tried, by our limits on a calculation's memory and time. For the linear response, the crystal was first relaxed again in r²SCAN, where its volume is 2.0% larger. Spin–orbit coupling is left out, which may matter with Au and Bi.", "The remaining notes are on the crystal's structure and ground state.", "Learned potentials relaxed some other structures of this formula and put them higher, and DFT didn't calculate them, so one may still be lower."]}, "run_times": {"this_property": ["r²SCAN single point, 2 runs (8 atoms): 6 s (75 k-points) and 14 s (384 k-points) on 4 vCPUs (AMD EPYC).", "r²SCAN relaxation (8 atoms, 192 k-points, 5 steps): 16 s on 4 vCPUs (AMD EPYC).", "r²SCAN DFPT electron–phonon coupling with its ground state, Boltzmann resistivity and Eliashberg equations, completed despite an imaginary phonon, 2 runs (8 atoms): 16 min (128 k-points, 16-point q-mesh, 3,456-point fine k- and q-mesh) and 28 min (216 k-points, 8-point q-mesh, 1,728-point fine k- and q-mesh) on 60 vCPUs (Intel Xeon).", "Together these used 44 vCPU-hours."]}}